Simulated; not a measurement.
{"formula": "Cr2FeB2", "space_group": "Immm", "property": "magnetic ground state among collinear orders", "method": {"name": "r²SCAN", "program": "dft", "known_error": "On metals of V to Ni other than oxides and halides in our tests, it told rightly whether a magnet has a net moment or is an antiferromagnet in 82 of 96, made strong magnets' net moments 14% too large on average, and gave moments to 13 of 22 that have no magnetic order. Its competing phases and elements may have used any of our builds. Put on one zero, their energies agreed within 0.13 meV per atom in nine of ten, but about one magnetic run in fifty ended in another state."}, "notes": ["The moments are spins alone, and a site's is that within a sphere whose radius is about 0.4 of its atom's shortest bond.", "r²SCAN puts the magnetic metals Cr, Fe and Co too low in energy beside many of their compounds, so one that has been made can seem unstable, most of all where that element is among its competing phases.", "Plain r²SCAN's moments in the antiferromagnetic metals that we tested were about right where the measured ones are large, but 1 to 2 μB too high where those are about 2 μB or less. Plain r²SCAN also gives moments, small or large, to many metals that have no magnetic order."], "caution": "Some of these results are doubtful; see the notes after them.", "values": {"magnetic_order": "antiferromagnetic", "kind_of_order_is_decided_in_this_method": true, "net_moment_μB_per_formula_unit": 0.0, "site_moments_μB": {"Cr": [1.31, -1.31], "Fe": [1.18, -1.18]}, "list_of_orders": [{"order": "the ground state's order (spins opposed in none of the Cr–Fe pairs at 2.47 Å, all at 2.61 Å and none of the Fe–Fe pairs at 2.96 Å)", "energy_meV_per_magnetic_atom": -54}, {"order": "spins opposed in none of the Cr–Fe pairs at 2.47 Å, half at 2.61 Å and none of the Fe–Fe pairs at 2.96 Å (0.9 μB on Cr and 1.7 μB on Fe)", "energy_meV_per_magnetic_atom": -28}, {"order": "spins opposed in half of the Cr–Fe pairs at 2.47 Å, half at 2.61 Å and none of the Fe–Fe pairs at 2.96 Å (1.6 μB on Fe)", "energy_meV_per_magnetic_atom": -14.7}, {"order": "parallel spins on Fe with Cr opposed (0.3 μB on Cr and 1.7 μB on Fe)", "energy_meV_per_magnetic_atom": 0}]}, "structure": {"cell": {"a": 2.951, "b": 4.509, "c": 6.714}, "sites": [["Cr", "4i", 0, 0, 0.2951], ["Fe", "2b", 0, 0.5, 0.5], ["B", "4g", 0, 0.3075, 0]], "relaxed_in": "r²SCAN", "starting_structure": "a guess, made by putting other elements into another crystal's structure, and relaxing or resizing it with learned potentials"}, "ground_state": {"method": "r²SCAN", "program": "dft", "energy_above_hull_meV_per_atom": 100}, "notes_on_the_results": {"notes": ["By their coarse meshes of k-points, the list's energies can be several meV off.", "Another structure of this formula, one built by analogy with a form of Mo₂FeB₂, in space group P4/mbm, lies 74 meV per atom below the crystal.", "Spins are parallel out to 2.47 Å, and opposed in all of the Cr–Fe pairs at 2.64 Å and in 4/5 of the Cr–Cr pairs at 2.76 Å. The spins form alternating (010) layers, 2.3 Å apart.", "This is the lowest state found from 19 collinear starts. The list's distances and energies, per Cr or Fe atom, are from rougher runs with fewer k-points, on the structure relaxed from parallel spins. With the two compared states relaxed and with the full k-points, this state lies 60 meV per Cr or Fe atom below the state whose large Fe spins are parallel. The list leaves out further states, from +9.4 up."]}}